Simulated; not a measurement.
{"formula": "BaRh5Si3", "space_group": "Cmcm", "property": "optical response and colour of a metal", "method": {"name": "r²SCAN", "program": "dft", "known_error": "In our tests on 21 metals, its reflectance near 633 nm missed the measured one by 4 percentage points in the median, but by 19 to 28 in copper, TiN and AuAl₂, and in an earlier test by 38 in VN."}, "notes": ["The spectrum is that of independent particles, without local fields or spin–orbit coupling. The free electrons' damping isn't calculated, but taken as 0.1 eV. The transitions between bands are smeared by 0.1 eV, and their lifetimes, which would smooth peaks and dips, are left out.", "A reflectance is a flat surface's at normal incidence, and the colour is that of its mirror reflection in daylight. They and ε are means over polarisations. The film is free-standing and has that mean ε, and the sunlight is AM1.5G. The sphere is far smaller than the wavelength, and a value for a range is a mean over photon energy.", "The lowest plasmon is taken as the first energy at which ε₁ rises through zero with an ε₂ under 2, or under 5 if that zero is sharp. The strongest peak of energy loss can lie far higher. Over 8 eV ε₁ often grazes zero, so the plasmon can be many eV wide, and another zero could have counted. Its energy hasn't been tested against measurement."], "structure": {"cell": {"a": 3.923, "b": 12.564, "c": 12.382}, "sites": [["Ba", "4c", 0, 0.1715, 0.25], ["Rh", "4a", 0, 0, 0], ["Rh", "8f", 0, 0.1984, 0.5659], ["Rh", "8f", 0, 0.4504, 0.1439], ["Si", "4c", 0, 0.9004, 0.25], ["Si", "8f", 0, 0.3811, 0.5315]], "relaxed_in": "r²SCAN", "starting_structure": "a calculated one from the Alexandria database"}, "values": {"unscreened_plasma_energy_of_free_electrons_eV": 2.74, "least_unscreened_plasma_energy_over_polarisations_eV": 2.24, "polarisation_of_plasmon_and_onset": "along a", "lowest_plasmon_eV": 14.41, "interband_onset_eV": null, "reflectance_percent": {"450 nm": 54, "550 nm": 53, "633 nm": 55, "650 nm": 55}, "permittivity_at_633_nm": {"ε1": -1.6, "ε2": 20}, "interband_ε2": {"0.5 eV": 74, "0.75 eV": 56, "1 eV": 40, "1.25 eV": 30, "1.5 eV": 22, "2 eV": 20, "3 eV": 11, "5 eV": 5.0}, "plasmonic_quality_−ε1/ε2_at_633_nm": 0.08, "colour_CIELAB": {"L*": 78, "a*": 1, "b*": 1, "C*": 1}, "sunlight_absorbed_by_an_opaque_piece_percent": 40, "daylight_through_a_10_nm_film_percent": 25, "width_of_hyperbolic_range_eV": 0.0, "absorption_of_a_small_sphere_in_water_um2_per_um3": {"400 to 700 nm": 18, "700 to 1350 nm": 5.6}, "mean_interband_ε2_from_800_to_2500_nm": 42}, "ground_state": {"method": "r²SCAN", "program": "dft", "energy_above_hull_meV_per_atom": 94, "magnetic_order": "none"}, "notes_on_the_results": {"notes": ["The free electrons' plasma energy is 2.74 eV (3.2 along a, 2.2 along b and 2.7 along c). The plasmon is given for light polarised along a, where the crystal conducts best. That polarisation's ε₁ first rises through zero at 1.04 eV, but with an ε₂ of 36 that is too damped to count as a plasmon. The lowest zero that is sharp, or has little loss, is the plasmon at 14.41 eV.", "For light polarised along a, the ε₂ of the transitions between bands is already over 1 at 0.3 eV, the lowest energy that is looked at, so no onset is given. A clear window, in which it stays under 1 just above the plasmon, is looked for only where the plasmon lies under 5 eV.", "The absorption of a small sphere of it in water has no strong, clear peak between 0.5 and 5 eV, but rises to 66 μm² per μm³ by 5 eV. The sphere's plasmon needs ε₁ near −3.5 and a small ε₂.", "From 4.72 eV to 5.76 eV, ε₁ is negative for one polarisation and positive for another, and that is the widest of several such stretches. But to count as hyperbolic it has to be larger in size than ε₂ in both, and no such range is 0.05 eV wide. Within that stretch it comes nearest at 5.12 eV, where ε is −0.75 + 5.4i along a, 1.1 + 4.3i along b and 0.57 + 5.0i along c."]}, "run_times": {"this_property": ["r²SCAN single point with independent-particle optics (18 atoms, 192 k-points, 261 bands, k·p interpolation between the k-points): 2.6 min on 16 vCPUs (Intel Xeon)."]}}